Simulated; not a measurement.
{"property": "binding of a point defect to a dislocation", "host": "BAs", "host_structure": "zinc-blende", "dislocation": "30° Shockley partial", "burgers_vector": "1/6⟨112⟩, 1.95 Å long", "line": "⟨110⟩", "glide_plane": "{111}", "core": "B core", "form": "glide set, with its core atoms paired along the line", "defect": "interstitial Zn", "series": ["Interstitials at the 30° Shockley partial (B core) in BAs, by defect", "Interstitial Zn at the dislocations of BAs, by dislocation"], "definition": "The defect's energy in the perfect crystal less that at its best place found at the core, each over the same cell without it, so that a positive value means attraction. The defect is defined by the atoms added and removed, and may take any shape. The main value has the Fermi level at the middle of each method's own gap, and on each side the charge that HSE06 makes stable there, among those found. The cores' own bands keep their filling.", "cell": "A periodic cell of 576 atoms, 13.5 Å long along the line, has two straight dislocations of opposite sign, joined by a ribbon of intrinsic stacking fault. Each lies 16 Å from the nearest other, and the cell was strained to cancel its mean stress, except along the line. The two cores are chemically unlike, and can carry opposite charges, which shifts each one's electrostatic potential. One dislocation takes the defect.", "method": "Plane-wave PAW DFT in our DFT code, at 0 K, with no vibrations or spin–orbit coupling. Every run has a cutoff of 330 eV (the middle of its fade, and below the program's default for many elements), with our DFT code's larger frozen core for As, and Gaussian smearing of 0.01 eV. r²SCAN relaxed the structures, at its own lattice. The values in HSE06 and a dielectric-dependent r²SCAN hybrid (10.7% exact exchange, which is 1/ε∞ in r²SCAN) are single points on those. Each supercell's energy follows our DFT code's search for lower electronic states, magnetic ones included. The reference is a perfect supercell of 576 atoms with the same length along the line. Forces are under 0.02 eV/Å, at the k-point (¼, ¼, ¼). Charged cells have Kumagai and Oba's correction, with r²SCAN's static permittivity (a mean of 9.4), and the two cells are aligned by the potential at the atoms farthest from the cores. A charge counts only where our own test finds its carriers bound to the defect, and not spread through the cell or along a core. A carrier that only a hybrid's own relaxation would trap is missed.", "search": "At the core the learned potential PET-MAD made 96 relaxations, from unlike hollows and other places and from random leaps. At each charge of the main search another learned potential relaxed 76 starts. In 112 more in all, the interstitial had changed places with a near atom. DFT relaxed 18 structures: the lowest of those, and at other charges its own lowest and some with a bond opened. The perfect crystal was searched likewise, with 18 in DFT.", "known_errors": "This kind of calculation missed its small check against measurements. In Si, r²SCAN binds neutral O 44% and neutral B 90% more strongly than measured, and neutral Au 53% more weakly, though measurements average over sites. A weaker check of sites, mostly against images of nitride alloys, passed with 9 of 10: in eight cases in GaN, AlN and diamond (four from one experiment) r²SCAN puts the solute on the observed side of the core, as its size alone would, and in GaN it picks the dislocation that gathers more Al, but not the one that gathers more Mg. Binding energies in other hosts, and the charge levels, are unchecked. In 15 repeats, a cell with 1.8 times the atoms changed r²SCAN's binding by 0.025 eV (3%) on average, and by up to 0.08 eV (20%) for a charged dopant in GaAs. In 5, a longer line changed it by 0.016 eV (1%) on average. In 29 random cases, two searches from different seeds, one twice as wide and neither with exchanges of atoms, gave main values within 0.05 eV in 25. For a vacancy and an interstitial in SiC they differed by 0.6 and 0.7 eV (19 and 66%). In 6 cases the energy at some charge differed by over 0.1 eV, so the other charges and the levels are less sure. On 67 bindings in 14 semiconductors, r²SCAN in VASP differed by 0.024 eV (2%) on average, and at most by 0.18 eV (43%), for Cu in InP. That leaves out five in which VASP ended in another spin state, and those in which it gave no value. In 58 tests of r²SCAN, PBEsol and RPBE on small cells, these settings gave forces within 0.5% of those at 600 eV with the default cores.", "doubts": ["Some of these results are doubtful; see the notes after them."], "charge": {"at_the_core": 0, "in_the_perfect_crystal": 2}, "binding_energy_eV": {"r²SCAN": 3.44, "HSE06": 3.22, "dielectric-dependent r²SCAN hybrid": 3.47}, "second_code": {"about": "r²SCAN single points on the same structures and k-points, in VASP at 520 eV with its own PAW files and from the same starting moments, with the charge +2 on both sides.", "binding_eV": {"VASP": 2.05, "our DFT code": 2.04}}, "by_charge": {"+2": {"r²SCAN at the core": "6 As + 5 B at 2.46–3.00 Å, 0.0 μB, and metastable, as freeing carriers to a band gains 0.06 eV", "r²SCAN in the perfect crystal": "4 B + 6 As at 2.15–2.52 Å, 0.0 μB"}, "+1": {"r²SCAN at the core": "4 As at 2.29–2.35 Å, 1.0 μB", "r²SCAN in the perfect crystal": "4 B + 6 As at 2.13–2.52 Å, 1.0 μB", "binding_eV": {"r²SCAN": 2.89, "HSE06": 2.71}}, "0": {"r²SCAN at the core": "4 As at 2.29–2.34 Å, 0.0 μB", "r²SCAN in the perfect crystal": "4 As at 2.26–2.29 Å, 0.0 μB", "binding_eV": {"r²SCAN": 3.55, "HSE06": 3.63}}, "−1": {"r²SCAN at the core": "not calculated", "r²SCAN in the perfect crystal": "4 As at 2.27–2.28 Å, 1.0 μB"}, "−2": {"r²SCAN at the core": "changes the other dislocation's bonds, probably by passing carriers to it", "r²SCAN in the perfect crystal": "4 As at 2.27–2.29 Å, 0.0 μB"}}, "charge_levels": {"about": "Transitions between the charges that count, in eV above the perfect crystal's valence edge, so with no shallow, hydrogen-like ones. HSE06 has only the charges that r²SCAN makes stable, or nearly so, in or near its gap, at the core or in the crystal. The core's are given only within the window in which the clean core stays neutral, as judged by the clean array's bands and by opening a bond to trap two carriers.", "r²SCAN": {"crystal's_gap": 1.4, "in_the_perfect_crystal": {"+2/0": 0.75, "0/−1": 1.0, "−1/−2": 1.11}, "window": [0.11, 0.7], "at_the_core": "none found", "binding_eV_with_the_Fermi_level_at_the_window's_ends": [2.26, 3.44]}, "HSE06": {"crystal's_gap": 1.84, "in_the_perfect_crystal": {"+2/0": 1.13, "0/−1": 1.31, "−1/−2": 1.39}, "window": [0.12, 1.16], "at_the_core": {"+2/0": 0.35}, "binding_eV_with_the_Fermi_level_at_the_window's_ends": [2.08, 3.63]}}, "by_place": {"about": "r²SCAN's binding at each unlike place that it relaxed, with the charge +2 there and in the perfect crystal.", "columns": ["x from the core's middle (Å)", "y", "the clean site's volume (% over the crystal's)", "nearest atoms", "binding (eV)"], "rows": [[0.1, 0.6, 1.8, "6 As + 5 B at 2.46–3.00 Å", 2.04], [2.7, 0.3, 4.6, "4 As at 2.29–2.35 Å", 2.0], [2.7, 0.3, 0.2, "2 B + 4 As at 2.22–2.67 Å", 1.94]]}, "structures_in_r²SCAN": {"about": "Of the main states. Atoms are given in Å from the guest, with z along the line, and at the core y normal to {111}. The crystal's nearest neighbours are 2.07 Å apart. An interstitial's clean site is the six nearest atoms of the clean cell. A Löwdin charge depends on its basis, and suits only a comparison of the two places.", "clean_core": {"period_ang": 6.77, "in_6.77_ang_of_line": {"rings_of_3_4_5_or_7_atoms": {"5": 3}, "atoms_without_their_four_usual_neighbours": {"B bonded to 3 As and 1 B": 2}}, "shortest_and_longest_bonds_ang": {"B–As": [2.0, 2.19], "B–B": [1.82, 1.82]}, "least_and_greatest_bond_angle_deg": [87, 130]}, "at_the_core": {"ang_from_the_core's_middle": 2.7, "side": "level with its middle", "clean_site's_Voronoi_volume_percent_over_the_crystal's": 2.9, "nearest_atoms": "4 As at 2.29–2.34 Å", "host_atoms_that_moved_over_0.3_bonds": 2, "Lowdin_charge_e": 1.29, "moment_added_to_the_cell_muB": 0.0, "atoms": ["Zn 0.00 0.00 0.00", "As -1.07 -0.75 1.87", "As 0.32 2.26 0.18", "As 2.19 -0.80 -0.13", "As -0.78 -0.90 -2.02", "B -2.66 0.22 -1.51", "B -0.61 2.85 -1.51", "B -1.08 -2.80 1.38", "B 0.25 -0.06 3.33", "B 1.98 -2.86 -0.30", "B -0.64 2.85 1.91", "B 3.15 -0.06 1.57", "As -0.07 -3.50 -0.36", "B 0.28 -0.07 -3.56", "B 3.13 -0.06 -1.80", "As -2.53 2.21 -1.32", "B 2.28 2.81 0.08"]}, "in_the_perfect_crystal": {"nearest_atoms": "4 B + 6 As at 2.15–2.52 Å", "host_atoms_that_moved_over_0.3_bonds": 0, "Lowdin_charge_e": 1.57, "moment_added_to_the_cell_muB": 0.0, "charge_correction_eV": 0.36, "atoms": ["Zn 0.00 0.00 0.00", "B 1.02 -0.72 1.75", "B 1.01 -0.72 -1.76", "B 0.00 2.15 0.00", "B -2.03 -0.72 0.00", "As 1.03 1.45 1.78", "As -1.03 -1.45 1.78", "As 1.03 1.45 -1.78", "As -2.06 1.45 0.00", "As -1.03 -1.45 -1.78", "As 2.06 -1.45 0.00"]}}, "notes_on_the_results": {"doubts": ["Atoms over two bonds from the defect moved by up to 0.6 Å, so the core has shifted or been rebuilt, and the value holds for one defect in each 14 Å of line.", "In r²SCAN the clean cell would itself take up charge at that Fermi level, so the neutral line isn't the true reference there."]}, "run_times": ["r²SCAN relaxation of the host alone in the dipole's cell, with a search for lower electronic states, in our DFT code (576 atoms): 33 s on one H100.", "a search of a defect's sites and shapes, with the learned potential PET-MAD, 2 runs (576 atoms): 337 to 715 s each on 16 vCPUs (AMD EPYC).", "r²SCAN relaxation of the defect in the dipole's cell, with a search for lower electronic states, in our DFT code, 18 runs (577 atoms): 22 to 115 s each on one H100.", "relaxations with a learned potential, and not DFT, 16 runs (577 atoms): 5 to 28 s each on one shared H100.", "r²SCAN relaxation of the host after the guest has left, in the dipole's cell, with a search for lower electronic states, in our DFT code, 4 runs (576 atoms): 28 to 39 s each on one H100.", "HSE06 single point of the defect in the dipole's cell, with a search for lower electronic states, in our DFT code, 3 runs (577 atoms): 35 to 49 s each on one H100.", "HSE06 single point of the host alone in the dipole's cell, with a search for lower electronic states, in our DFT code (576 atoms): 39 s on one H100.", "r²SCAN relaxation of carriers that the clean core traps, in the dipole's cell, with a search for lower electronic states, in our DFT code, 2 runs (576 atoms): 32 to 42 s each on one H100.", "dielectric-dependent r²SCAN hybrid single point of the defect in the dipole's cell, with a search for lower electronic states, in our DFT code (577 atoms): 46 s on one H100.", "dielectric-dependent r²SCAN hybrid single point of the host alone in the dipole's cell, with a search for lower electronic states, in our DFT code (576 atoms): 48 s on one H100.", "r²SCAN relaxation of the host alone in the perfect supercell, with a search for lower electronic states, in our DFT code (576 atoms): 20 s on one H100.", "r²SCAN relaxation of the defect in the perfect supercell, with a search for lower electronic states, in our DFT code, 18 runs (577 atoms): 21 to 52 s each on one H100.", "HSE06 single point of the defect in the perfect supercell, with a search for lower electronic states, in our DFT code, 5 runs (577 atoms): 36 to 44 s each on one H100.", "HSE06 single point of the host alone in the perfect supercell, with a search for lower electronic states, in our DFT code (576 atoms): 38 s on one H100.", "dielectric-dependent r²SCAN hybrid single point of the defect in the perfect supercell, with a search for lower electronic states, in our DFT code (577 atoms): 48 s on one H100.", "dielectric-dependent r²SCAN hybrid single point of the host alone in the perfect supercell, with a search for lower electronic states, in our DFT code (576 atoms): 47 s on one H100."]}